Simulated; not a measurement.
{"formula": "C10H14CdN4O4", "space_group": "P-1", "property": "infrared spectrum", "method": {"name": "r²SCAN+rVV10, from the harmonic vibrations at Γ and the Born charges, with the response to a field in r²SCAN", "program": "dft", "known_error": "In our tests of r²SCAN on 200 measured infrared and Raman lines of 41 crystals, half of the frequencies were within 1.6% and nine in ten within 7%, soft ones worst, but no intensity was compared with a measurement."}, "notes": ["By symmetry, the optical modes are 48Ag, seen in Raman spectra alone; and 48Au, seen in infrared spectra alone.", "Only a few kinds of bond are examined in naming a mode's motion, so it may also stretch others.", "The lines are at their harmonic, transverse frequencies. Stability away from Γ wasn't calculated. Intensities are areas, averaged over directions and for a mole of the formula as it's written. A relative one has the largest as 100, and is null where symmetry forbids the line. Only the main shares of the kinetic energy are given.", "Harmonic stretches of bonds to H lie several per cent above the real ones.", "The remaining notes are on the crystal's structure and ground state.", "The gap in r²SCAN+rVV10 is typically 20 to 30% too narrow, by our tests."], "values": {"infrared_active_lines": 48, "strongest_line_cm-1": 3040, "its_intensity_km_per_mol": 4218, "total_intensity_km_per_mol": 11007, "highest_polar_longitudinal_frequency_cm-1": 3269, "lines": [{"frequency_cm-1": 59, "symmetry": "Ag", "relative_intensity": null, "raman_active": true, "kinetic_energy": "C 53%, O 27%"}, {"frequency_cm-1": 65, "symmetry": "Au", "relative_intensity": 0, "raman_active": false, "kinetic_energy": "C 52%, Cd 21%, H 15%"}, {"frequency_cm-1": 82, "symmetry": "Au", "relative_intensity": 0, "raman_active": false, "kinetic_energy": "C 40%, Cd 35%"}, {"frequency_cm-1": 85, "symmetry": "Ag", "relative_intensity": null, "raman_active": true, "kinetic_energy": "C 73%", "motion": "shifts C₃H₄N₂ groups"}, {"frequency_cm-1": 103, "symmetry": "Au", "relative_intensity": 0, "raman_active": false, "kinetic_energy": "C 50%, H 21%, Cd 19%"}, {"frequency_cm-1": 110, "symmetry": "Ag", "relative_intensity": null, "raman_active": true, "kinetic_energy": "O 54%, C 35%", "motion": "shifts C₂H₃O₂ groups"}, {"frequency_cm-1": 117, "symmetry": "Au", "relative_intensity": 0, "raman_active": false, "kinetic_energy": "O 54%, C 22%"}, {"frequency_cm-1": 118, "symmetry": "Ag", "relative_intensity": null, "raman_active": true, "kinetic_energy": "C 53%, O 24%"}, {"frequency_cm-1": 126, "symmetry": "Au", "relative_intensity": 3, "raman_active": false, "kinetic_energy": "O 54%, C 21%, Cd 15%"}, {"frequency_cm-1": 129, "symmetry": "Ag", "relative_intensity": null, "raman_active": true, "kinetic_energy": "C 53%, N 25%"}, {"frequency_cm-1": 138, "symmetry": "Ag", "relative_intensity": null, "raman_active": true, "kinetic_energy": "O 46%, C 38%"}, {"frequency_cm-1": 144, "symmetry": "Au", "relative_intensity": 1, "raman_active": false, "kinetic_energy": "N 31%, C 24%, Cd 19%", "motion": "turns C₃H₄N₂ groups"}, {"frequency_cm-1": 153, "symmetry": "Ag", "relative_intensity": null, "raman_active": true, "kinetic_energy": "O 37%, C 33%, H 18%", "motion": "turns C₂H₃O₂ groups"}, {"frequency_cm-1": 162, "symmetry": "Au", "relative_intensity": 0, "raman_active": false, "kinetic_energy": "C 38%, O 18%, N 18%"}, {"frequency_cm-1": 165, "symmetry": "Ag", "relative_intensity": null, "raman_active": true, "kinetic_energy": "N 56%, C 29%"}, {"frequency_cm-1": 172, "symmetry": "Au", "relative_intensity": 0, "raman_active": false, "kinetic_energy": "N 36%, C 30%, H 27%", "motion": "turns C₃H₄N₂ groups"}, {"frequency_cm-1": 176, "symmetry": "Au", "relative_intensity": 1, "raman_active": false, "kinetic_energy": "C 33%, N 31%, H 30%"}, {"frequency_cm-1": 178, "symmetry": "Ag", "relative_intensity": null, "raman_active": true, "kinetic_energy": "N 53%, C 29%", "motion": "turns C₃H₄N₂ groups"}, {"frequency_cm-1": 184, "symmetry": "Ag", "relative_intensity": null, "raman_active": true, "kinetic_energy": "C 50%, H 20%, N 18%", "motion": "turns C₃H₄N₂ groups"}, {"frequency_cm-1": 196, "symmetry": "Au", "relative_intensity": 0, "raman_active": false, "kinetic_energy": "H 38%, O 23%, C 22%"}, {"frequency_cm-1": 211, "symmetry": "Ag", "relative_intensity": null, "raman_active": true, "kinetic_energy": "O 48%, C 33%"}, {"frequency_cm-1": 215, "symmetry": "Au", "relative_intensity": 0, "raman_active": false, "kinetic_energy": "Cd 36%, C 29%, N 16%"}, {"frequency_cm-1": 224, "symmetry": "Ag", "relative_intensity": null, "raman_active": true, "kinetic_energy": "H 59%, O 20%, C 16%"}, {"frequency_cm-1": 225, "symmetry": "Au", "relative_intensity": 1, "raman_active": false, "kinetic_energy": "O 32%, C 28%, Cd 22%"}, {"frequency_cm-1": 240, "symmetry": "Au", "relative_intensity": 3, "raman_active": false, "kinetic_energy": "O 52%, C 27%"}, {"frequency_cm-1": 250, "symmetry": "Ag", "relative_intensity": null, "raman_active": true, "kinetic_energy": "O 48%, H 31%, C 18%"}, {"frequency_cm-1": 494, "symmetry": "Ag", "relative_intensity": null, "raman_active": true, "kinetic_energy": "O 54%, H 25%, C 21%", "motion": "bends C₂H₃O₂ groups"}, {"frequency_cm-1": 496, "symmetry": "Au", "relative_intensity": 0, "raman_active": false, "kinetic_energy": "O 54%, H 24%, C 21%", "motion": "bends C₂H₃O₂ groups"}, {"frequency_cm-1": 618, "symmetry": "Au", "relative_intensity": 0, "raman_active": false, "kinetic_energy": "C 46%, H 34%, O 20%", "motion": "bends C₂H₃O₂ groups"}, {"frequency_cm-1": 618, "symmetry": "Ag", "relative_intensity": null, "raman_active": true, "kinetic_energy": "C 46%, H 35%, O 19%", "motion": "bends C₂H₃O₂ groups"}, {"frequency_cm-1": 634, "symmetry": "Au", "relative_intensity": 1, "raman_active": false, "kinetic_energy": "C 61%, H 22%, N 17%", "motion": "bends C₃H₄N₂ groups"}, {"frequency_cm-1": 637, "symmetry": "Ag", "relative_intensity": null, "raman_active": true, "kinetic_energy": "C 61%, H 23%", "motion": "bends C₃H₄N₂ groups"}, {"frequency_cm-1": 658, "symmetry": "Au", "relative_intensity": 3, "raman_active": false, "kinetic_energy": "O 52%, C 34%", "motion": "bends C₂H₃O₂ groups"}, {"frequency_cm-1": 658, "symmetry": "Ag", "relative_intensity": null, "raman_active": true, "kinetic_energy": "O 54%, C 35%", "motion": "bends C₂H₃O₂ groups"}, {"frequency_cm-1": 666, "symmetry": "Au", "relative_intensity": 0, "raman_active": false, "kinetic_energy": "N 61%, C 28%", "motion": "bends C₃H₄N₂ groups"}, {"frequency_cm-1": 669, "symmetry": "Ag", "relative_intensity": null, "raman_active": true, "kinetic_energy": "N 66%, C 25%", "motion": "bends C₃H₄N₂ groups"}, {"frequency_cm-1": 778, "symmetry": "Ag", "relative_intensity": null, "raman_active": true, "kinetic_energy": "H 85%", "motion": "bends C₃H₄N₂ groups"}, {"frequency_cm-1": 782, "symmetry": "Au", "relative_intensity": 7, "raman_active": false, "kinetic_energy": "H 84%", "motion": "bends C₃H₄N₂ groups"}, {"frequency_cm-1": 872, "symmetry": "Ag", "relative_intensity": null, "raman_active": true, "kinetic_energy": "H 75%, C 23%", "motion": "bends C₃H₄N₂ groups"}, {"frequency_cm-1": 875, "symmetry": "Au", "relative_intensity": 2, "raman_active": false, "kinetic_energy": "H 75%, C 23%", "motion": "bends C₃H₄N₂ groups"}, {"frequency_cm-1": 899, "symmetry": "Ag", "relative_intensity": null, "raman_active": true, "kinetic_energy": "H 74%, C 25%", "motion": "bends C₃H₄N₂ groups"}, {"frequency_cm-1": 900, "symmetry": "Au", "relative_intensity": 3, "raman_active": false, "kinetic_energy": "H 72%, C 25%", "motion": "bends C₃H₄N₂ groups"}, {"frequency_cm-1": 919, "symmetry": "Au", "relative_intensity": 1, "raman_active": false, "kinetic_energy": "H 53%, C 22%, O 20%", "motion": "bends C₃H₄N₂ groups"}, {"frequency_cm-1": 928, "symmetry": "Ag", "relative_intensity": null, "raman_active": true, "kinetic_energy": "O 36%, H 32%, C 31%"}, {"frequency_cm-1": 930, "symmetry": "Ag", "relative_intensity": null, "raman_active": true, "kinetic_energy": "C 66%, N 16%", "motion": "bends C₃H₄N₂ groups"}, {"frequency_cm-1": 930, "symmetry": "Au", "relative_intensity": 0, "raman_active": false, "kinetic_energy": "C 60%", "motion": "bends C₃H₄N₂ groups"}, {"frequency_cm-1": 939, "symmetry": "Au", "relative_intensity": 3, "raman_active": false, "kinetic_energy": "C 42%, H 27%, N 17%", "motion": "bends C₃H₄N₂ groups"}, {"frequency_cm-1": 943, "symmetry": "Ag", "relative_intensity": null, "raman_active": true, "kinetic_energy": "H 47%, C 28%, N 21%", "motion": "bends C₃H₄N₂ groups"}, {"frequency_cm-1": 963, "symmetry": "Ag", "relative_intensity": null, "raman_active": true, "kinetic_energy": "H 52%, N 24%, C 19%", "motion": "bends C₃H₄N₂ groups"}, {"frequency_cm-1": 969, "symmetry": "Au", "relative_intensity": 3, "raman_active": false, "kinetic_energy": "H 52%, N 23%, C 19%", "motion": "bends C₃H₄N₂ groups"}, {"frequency_cm-1": 1040, "symmetry": "Au", "relative_intensity": 1, "raman_active": false, "kinetic_energy": "H 64%, C 27%", "motion": "bends C₂H₃O₂ groups"}, {"frequency_cm-1": 1041, "symmetry": "Ag", "relative_intensity": null, "raman_active": true, "kinetic_energy": "H 64%, C 27%", "motion": "bends C₂H₃O₂ groups"}, {"frequency_cm-1": 1055, "symmetry": "Ag", "relative_intensity": null, "raman_active": true, "kinetic_energy": "H 57%, C 34%", "motion": "bends C₂H₃O₂ groups"}, {"frequency_cm-1": 1059, "symmetry": "Au", "relative_intensity": 2, "raman_active": false, "kinetic_energy": "H 52%, C 41%", "motion": "bends C₂H₃O₂ groups"}, {"frequency_cm-1": 1063, "symmetry": "Au", "relative_intensity": 0, "raman_active": false, "kinetic_energy": "H 65%, N 17%, C 17%", "motion": "bends C₃H₄N₂ groups"}, {"frequency_cm-1": 1066, "symmetry": "Ag", "relative_intensity": null, "raman_active": true, "kinetic_energy": "H 61%, C 26%"}, {"frequency_cm-1": 1081, "symmetry": "Ag", "relative_intensity": null, "raman_active": true, "kinetic_energy": "H 62%, N 25%", "motion": "bends C₃H₄N₂ groups"}, {"frequency_cm-1": 1084, "symmetry": "Au", "relative_intensity": 4, "raman_active": false, "kinetic_energy": "H 62%, N 23%", "motion": "bends C₃H₄N₂ groups"}, {"frequency_cm-1": 1167, "symmetry": "Au", "relative_intensity": 2, "raman_active": false, "kinetic_energy": "H 46%, C 32%, N 22%"}, {"frequency_cm-1": 1174, "symmetry": "Ag", "relative_intensity": null, "raman_active": true, "kinetic_energy": "H 39%, C 34%, N 27%"}, {"frequency_cm-1": 1190, "symmetry": "Au", "relative_intensity": 0, "raman_active": false, "kinetic_energy": "N 42%, C 33%, H 24%"}, {"frequency_cm-1": 1193, "symmetry": "Ag", "relative_intensity": null, "raman_active": true, "kinetic_energy": "N 37%, H 31%, C 31%"}, {"frequency_cm-1": 1300, "symmetry": "Au", "relative_intensity": 0, "raman_active": false, "kinetic_energy": "N 41%, H 37%, C 22%"}, {"frequency_cm-1": 1301, "symmetry": "Ag", "relative_intensity": null, "raman_active": true, "kinetic_energy": "N 40%, H 37%, C 23%"}, {"frequency_cm-1": 1361, "symmetry": "Ag", "relative_intensity": null, "raman_active": true, "kinetic_energy": "H 75%, C 19%", "motion": "bends C₂H₃O₂ groups"}, {"frequency_cm-1": 1363, "symmetry": "Au", "relative_intensity": 1, "raman_active": false, "kinetic_energy": "H 68%, C 23%", "motion": "bends C₂H₃O₂ groups"}, {"frequency_cm-1": 1385, "symmetry": "Ag", "relative_intensity": null, "raman_active": true, "kinetic_energy": "C 39%, H 36%, N 22%"}, {"frequency_cm-1": 1388, "symmetry": "Au", "relative_intensity": 12, "raman_active": false, "kinetic_energy": "C 40%, H 33%, N 22%"}, {"frequency_cm-1": 1399, "symmetry": "Au", "relative_intensity": 20, "raman_active": false, "kinetic_energy": "C 44%, H 35%, O 17%"}, {"frequency_cm-1": 1404, "symmetry": "Ag", "relative_intensity": null, "raman_active": true, "kinetic_energy": "C 47%, H 28%, O 20%"}, {"frequency_cm-1": 1435, "symmetry": "Au", "relative_intensity": 4, "raman_active": false, "kinetic_energy": "C 73%, H 22%", "motion": "stretches C–C antisymmetrically"}, {"frequency_cm-1": 1435, "symmetry": "Ag", "relative_intensity": null, "raman_active": true, "kinetic_energy": "C 74%, H 22%", "motion": "stretches C–C antisymmetrically"}, {"frequency_cm-1": 1455, "symmetry": "Au", "relative_intensity": 4, "raman_active": false, "kinetic_energy": "H 71%, C 22%", "motion": "bends C₂H₃O₂ groups"}, {"frequency_cm-1": 1463, "symmetry": "Ag", "relative_intensity": null, "raman_active": true, "kinetic_energy": "H 79%, C 16%", "motion": "bends C₂H₃O₂ groups"}, {"frequency_cm-1": 1470, "symmetry": "Au", "relative_intensity": 0, "raman_active": false, "kinetic_energy": "H 94%", "motion": "bends C₂H₃O₂ groups"}, {"frequency_cm-1": 1475, "symmetry": "Ag", "relative_intensity": null, "raman_active": true, "kinetic_energy": "H 82%", "motion": "bends C₂H₃O₂ groups"}, {"frequency_cm-1": 1518, "symmetry": "Au", "relative_intensity": 0, "raman_active": false, "kinetic_energy": "C 65%, H 23%"}, {"frequency_cm-1": 1520, "symmetry": "Ag", "relative_intensity": null, "raman_active": true, "kinetic_energy": "C 66%, H 23%"}, {"frequency_cm-1": 1548, "symmetry": "Ag", "relative_intensity": null, "raman_active": true, "kinetic_energy": "C 67%, O 24%", "motion": "stretches C–O antisymmetrically"}, {"frequency_cm-1": 1564, "symmetry": "Au", "relative_intensity": 49, "raman_active": false, "kinetic_energy": "C 61%, O 22%", "motion": "stretches C–O antisymmetrically"}, {"frequency_cm-1": 1588, "symmetry": "Ag", "relative_intensity": null, "raman_active": true, "kinetic_energy": "H 59%, N 25%, C 16%", "motion": "bends C₃H₄N₂ groups"}, {"frequency_cm-1": 1589, "symmetry": "Au", "relative_intensity": 5, "raman_active": false, "kinetic_energy": "H 50%, C 25%, N 22%"}, {"frequency_cm-1": 3028, "symmetry": "Ag", "relative_intensity": null, "raman_active": true, "kinetic_energy": "H 94%", "motion": "stretches C–H symmetrically"}, {"frequency_cm-1": 3029, "symmetry": "Au", "relative_intensity": 12, "raman_active": false, "kinetic_energy": "H 97%", "motion": "stretches C–H symmetrically"}, {"frequency_cm-1": 3034, "symmetry": "Ag", "relative_intensity": null, "raman_active": true, "kinetic_energy": "H 93%", "motion": "stretches N–H"}, {"frequency_cm-1": 3040, "symmetry": "Au", "relative_intensity": 100, "raman_active": false, "kinetic_energy": "H 91%", "motion": "stretches N–H"}, {"frequency_cm-1": 3098, "symmetry": "Au", "relative_intensity": 0, "raman_active": false, "kinetic_energy": "H 91%", "motion": "stretches C–H antisymmetrically"}, {"frequency_cm-1": 3101, "symmetry": "Ag", "relative_intensity": null, "raman_active": true, "kinetic_energy": "H 91%", "motion": "stretches C–H antisymmetrically"}, {"frequency_cm-1": 3143, "symmetry": "Au", "relative_intensity": 0, "raman_active": false, "kinetic_energy": "H 90%", "motion": "stretches C–H antisymmetrically"}, {"frequency_cm-1": 3145, "symmetry": "Ag", "relative_intensity": null, "raman_active": true, "kinetic_energy": "H 90%", "motion": "stretches C–H antisymmetrically"}, {"frequency_cm-1": 3217, "symmetry": "Au", "relative_intensity": 3, "raman_active": false, "kinetic_energy": "H 91%", "motion": "stretches C–H"}, {"frequency_cm-1": 3217, "symmetry": "Ag", "relative_intensity": null, "raman_active": true, "kinetic_energy": "H 91%", "motion": "stretches C–H"}, {"frequency_cm-1": 3245, "symmetry": "Au", "relative_intensity": 0, "raman_active": false, "kinetic_energy": "H 91%", "motion": "stretches C–H"}, {"frequency_cm-1": 3245, "symmetry": "Ag", "relative_intensity": null, "raman_active": true, "kinetic_energy": "H 91%", "motion": "stretches C–H"}, {"frequency_cm-1": 3268, "symmetry": "Ag", "relative_intensity": null, "raman_active": true, "kinetic_energy": "H 91%", "motion": "stretches C–H"}, {"frequency_cm-1": 3269, "symmetry": "Au", "relative_intensity": 0, "raman_active": false, "kinetic_energy": "H 91%", "motion": "stretches C–H"}]}, "structure": {"cell": {"a": 5.13, "b": 7.584, "c": 8.948, "alpha": 67.68, "beta": 89.49, "gamma": 73.84}, "sites": [["Cd", "1a", 0, 0, 0], ["C", "2i", -0.0058, 0.6474, 0.6953], ["C", "2i", 0.0896, 0.7784, 0.7394], ["C", "2i", 0.2041, 0.3964, 0.2026], ["C", "2i", 0.4417, 0.7821, 0.3828], ["C", "2i", 0.4262, 0.1933, 0.7724], ["O", "2i", 0.1981, 0.1615, 0.7783], ["O", "2i", 0.4507, 0.7899, 0.1129], ["N", "2i", 0.041, 0.1883, 0.1397], ["N", "2i", 0.2195, 0.2948, 0.1069], ["H", "2i", 0.058, 0.5924, 0.6022], ["H", "2i", 0.2404, 0.8531, 0.6898], ["H", "2i", 0.2346, 0.7749, 0.3703], ["H", "2i", 0.328, 0.4944, 0.19], ["H", "2i", 0.3488, 0.2807, 0.0192], ["H", "2i", 0.4406, 0.9055, 0.4175], ["H", "2i", 0.4333, 0.354, 0.5199]], "relaxed_in": "r²SCAN+rVV10", "starting_structure": "a measured one from the Crystallography Open Database"}, "ground_state": {"method": "r²SCAN+rVV10", "program": "dft", "energy_above_hull_meV_per_atom": 172, "magnetic_order": "none"}, "notes_on_the_results": {"notes": ["The Born charges, as means over directions and each element's atoms, are 2.48 for Cd, 0.30 for C, −1.50 for O, −0.53 for N and 0.19 for H. A line's dipole needn't follow from the mean Born charges, since their principal values run from −0.59 to 2.97 for C, from −2.57 to −0.68 for O, from −1.44 to 0.12 for N and from −0.13 to 1.55 for H.", "The remaining notes are on the crystal's structure and ground state.", "Its volume ends 8% smaller than in the measured structure from which it began. The calculation leaves out thermal and zero-point expansion."]}, "run_times": {"this_property": ["r²SCAN+rVV10 finite-difference Γ-point phonons with their ground state (33 atoms, 36 k-points): 14 min on 16 vCPUs (Intel Xeon).", "r²SCAN DFPT permittivity and Born charges with their ground state (33 atoms, 36 k-points, further k-points of its own for the field's response): 13 s on 16 vCPUs (Intel Xeon).", "Together these used 3.8 vCPU-hours."]}}